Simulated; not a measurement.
{"formula": "RbTlBeBr4", "space_group": "P2_1/m", "property": "electric field gradients and quadrupole couplings", "method": {"name": "r²SCAN+rVV10", "program": "dft", "known_error": "In our tests on 74 crystals, 83 quadrupole couplings of various elements lay typically 10% from the measured ones, and within 25% four times in five, though small ones can be far off."}, "notes": ["The gradients are for atoms at rest. Vzz is the tensor's principal value of largest size. A coupling is the size of eQVzz/h, for the isotope's tabulated quadrupole moment Q (Stone, IAEA, INDC(NDS)-0833, 2021). A site's number counts its element's sites in the structure's order.", "Spin–orbit coupling is left out, which can move the gradients at and beside Tl. In our tests it moved some heavy elements' by next to nothing, and Bi's in Bi₂Se₃ by over half.", "We haven't compared a gradient at Tl with measurement, so the known error doesn't cover it.", "The remaining notes are on the crystal's structure and ground state.", "Without spin–orbit coupling, the gap in r²SCAN+rVV10 of a halide of Tl or Pb is typically about 10% too narrow.", "With spin–orbit coupling a gap in r²SCAN+rVV10 is usually too narrow, so it needn't be nearer the real one than the gap without."], "caution": "Some of these results are doubtful; see the notes after them.", "values": {"sites": {"Rb": {"Vzz_1e21_V_per_m2": -2.46, "asymmetry": 0.57, "isotope": "87Rb", "quadrupole_coupling_size_MHz": 7.96, "highest_NQR_line_MHz": 4.19}, "Tl": {"Vzz_1e21_V_per_m2": -1.18, "asymmetry": 0.83}, "Be": {"Vzz_1e21_V_per_m2": 0.045, "asymmetry": 0.59, "isotope": "9Be", "quadrupole_coupling_size_MHz": 0.057, "highest_NQR_line_MHz": 0.03}, "Br1": {"Vzz_1e21_V_per_m2": 20.2, "asymmetry": 0.41, "Vzz_axis": "towards a neighbouring Be", "isotope": "79Br", "quadrupole_coupling_size_MHz": 150, "highest_NQR_line_MHz": 77.3}, "Br2": {"Vzz_1e21_V_per_m2": 19.0, "asymmetry": 0.03, "Vzz_axis": "towards a neighbouring Be", "isotope": "79Br", "quadrupole_coupling_size_MHz": 142, "highest_NQR_line_MHz": 71.0}, "Br3": {"Vzz_1e21_V_per_m2": 13.8, "asymmetry": 0.25, "Vzz_axis": "towards a neighbouring Be", "isotope": "79Br", "quadrupole_coupling_size_MHz": 103, "highest_NQR_line_MHz": 52.1}}}, "structure": {"cell": {"a": 6.867, "b": 7.113, "c": 9.366, "beta": 109.07}, "sites": [["Rb", "2e", 0.2026, 0.25, 0.0316], ["Tl", "2e", 0.3102, 0.25, 0.589], ["Be", "2e", 0.8202, 0.25, 0.2295], ["Br", "2e", 0.598, 0.25, 0.3511], ["Br", "2e", 0.6707, 0.25, 0.9802], ["Br", "4f", 0.0215, 0.0042, 0.293]], "relaxed_in": "r²SCAN+rVV10", "starting_structure": "a calculated one from the Alexandria database"}, "ground_state": {"method": "r²SCAN+rVV10", "program": "dft", "energy_above_hull_meV_per_atom": 7, "magnetic_order": "none"}, "notes_on_the_results": {"notes": ["By Löwdin's projections, Br1's p orbital along the axis of Vzz holds 1.64 electrons, and the two across it 1.87 each on average; Br2's p orbital along the axis of Vzz holds 1.66 electrons, and the two across it 1.91 each on average; Br3's p orbital along the axis of Vzz holds 1.67 electrons, and the two across it 1.85 each on average. These counts move charge from anions to cations, so they compare only between sites with like neighbours, and to about 0.03 electron. In our tests such counts followed large changes of a gradient, but not always those of about 10%.", "Where the asymmetry is near 1, Vzz's sign and axis say little."]}, "run_times": {"this_property": ["r²SCAN+rVV10 single point with electric field gradients (14 atoms, 96 k-points): 17 s on 16 vCPUs (Intel Xeon).", "r²SCAN+rVV10 single point (14 atoms, 96 k-points): 11 s on 16 vCPUs (AMD EPYC).", "Together these used 7.5 vCPU-minutes."]}}